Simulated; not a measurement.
{"formula": "C10H14INO3", "space_group": "P-1", "property": "relaxed structure and formation energy", "method": {"name": "r²SCAN+rVV10", "program": "dft", "known_error": "On molecular and organic crystals with hydrogen in our tests, none with a Hubbard U, it put 14 formation energies 0.1 eV per atom below their measured enthalpies, and made volumes 5% too small, on average. Its competing phases and elements may have used any of our builds. Put on one zero, their energies agreed within 0.13 meV per atom in nine of ten, but about one magnetic run in fifty ended in another state."}, "notes": ["The values with spin–orbit coupling rest on a further run, with no atom moved. All the others leave it out.", "The hull is built from a list of measured and predicted phases of these elements, in the same method. Most of those were relaxed by a learned potential and then loosely by DFT, which in a few left the potential's cell as it was.", "The formation energy leaves out zero-point energy, which matters with so much hydrogen.", "The cohesive energy is relative to free atoms, and not to free molecules.", "An organic compound can lie far above the hull and still keep, since its bonds change only over high barriers.", "The groups are judged by their atoms' distances, and leave out bonds to metals.", "A label such as C1 counts that element's sites, in the structure's order.", "The formation energy is relative to graphite, H₂ molecules, O₂ molecules, N₂ molecules and solid I₂.", "Our list of phases has no other structure of this formula, so none was compared.", "In a crystal of molecules, the gap in r²SCAN+rVV10 was typically 35 to 45% narrower than by G₀W₀ in our tests.", "With spin–orbit coupling a gap in r²SCAN+rVV10 is usually too narrow, so it needn't be nearer the real one than the gap without."], "caution": "Some of these results are doubtful; see the notes after them.", "structure": {"cell": {"a": 6.324, "b": 7.049, "c": 13.12, "alpha": 79.69, "beta": 86.73, "gamma": 73.87}, "sites": [["C", "2i", 0.003, 0.2806, 0.3122], ["C", "2i", 0.0587, 0.9088, 0.7], ["C", "2i", 0.0777, 0.9311, 0.8127], ["C", "2i", 0.1869, 0.5505, 0.6605], ["C", "2i", 0.2311, 0.5526, 0.0139], ["C", "2i", 0.2804, 0.7997, 0.8732], ["C", "2i", 0.2918, 0.8639, 0.9778], ["C", "2i", 0.3096, 0.4427, 0.8452], ["C", "2i", 0.3833, 0.4962, 0.7346], ["C", "2i", 0.4386, 0.6813, 0.2953], ["H", "2i", 0.0699, 0.0895, 0.1441], ["H", "2i", 0.0943, 0.3313, 0.2445], ["H", "2i", 0.0663, 0.9591, 0.3354], ["H", "2i", 0.082, 0.0849, 0.8131], ["H", "2i", 0.1322, 0.4164, 0.6601], ["H", "2i", 0.211, 0.9144, 0.6569], ["H", "2i", 0.1814, 1.0107, 0.9824], ["H", "2i", 0.2483, 0.5935, 0.5825], ["H", "2i", 0.2945, 0.7159, 0.2463], ["H", "2i", 0.431, 0.8053, 0.8292], ["H", "2i", 0.4512, 0.6244, 0.7267], ["H", "2i", 0.4588, 0.8583, 0.9969], ["H", "2i", 0.3894, 0.6449, 0.3759], ["H", "2i", 0.5006, 0.186, 0.7135], ["O", "2i", 0.2075, 0.401, 0.0664], ["O", "2i", 0.2225, 0.7169, 0.0539], ["O", "2i", 0.2802, 0.2792, 0.8777], ["N", "2i", 0.2784, 0.5887, 0.9077], ["I", "2i", 0.2519, 0.206, 0.4351]], "relaxed_in": "r²SCAN+rVV10", "before_relaxation": {"source": "a measured one from the Crystallography Open Database", "space_group": "P-1", "cell": {"a": 6.84, "b": 7.013, "c": 13.178, "alpha": 79.04, "beta": 89.21, "gamma": 73.58}, "sites": [["C", "2i", 0.0064, 0.2788, 0.3106], ["C", "2i", 0.0484, 0.9167, 0.7018], ["C", "2i", 0.0779, 0.9304, 0.8129], ["C", "2i", 0.1636, 0.5651, 0.6622], ["C", "2i", 0.2347, 0.5408, 0.0131], ["C", "2i", 0.2642, 0.8049, 0.8735], ["C", "2i", 0.2818, 0.8602, 0.9777], ["C", "2i", 0.2989, 0.4456, 0.8439], ["C", "2i", 0.3544, 0.5112, 0.733], ["C", "2i", 0.4849, 0.666, 0.3025], ["H", "2i", 0.0369, 0.0999, 0.1504], ["H", "2i", 0.0547, 0.3346, 0.2444], ["H", "2i", 0.0597, 0.966, 0.3311], ["H", "2i", 0.0679, 0.0707, 0.8141], ["H", "2i", 0.121, 0.4439, 0.6639], ["H", "2i", 0.1726, 0.9206, 0.6662], ["H", "2i", 0.1899, 0.9931, 0.9793], ["H", "2i", 0.1983, 0.6099, 0.5918], ["H", "2i", 0.358, 0.6937, 0.2645], ["H", "2i", 0.3843, 0.8156, 0.834], ["H", "2i", 0.4074, 0.6286, 0.7277], ["H", "2i", 0.4201, 0.8619, 0.9917], ["H", "2i", 0.4653, 0.6292, 0.3751], ["H", "2i", 0.4679, 0.2154, 0.71], ["O", "2i", 0.218, 0.3889, 0.0629], ["O", "2i", 0.2279, 0.7074, 0.0534], ["O", "2i", 0.2847, 0.2796, 0.876], ["N", "2i", 0.2721, 0.5888, 0.9071], ["I", "2i", 0.2563, 0.2052, 0.4282]]}}, "values": {"formation_energy_eV_per_atom": -0.289, "energy_above_hull_meV_per_atom": 190, "cohesive_energy_eV_per_atom": 4.59, "band_gap_eV": 4.0, "gap_is_direct": false, "least_direct_gap_eV": 4.02, "density_g_per_cm3": 1.94, "volume_Å3_per_atom": 9.53, "magnetic_order": "none", "formation_energy_with_spin_orbit_eV_per_atom": -0.289, "band_gap_with_spin_orbit_eV": 3.84, "least_direct_gap_with_spin_orbit_eV": 3.87, "covalent_groups_of_non_metals_per_formula_unit": {"C10H14INO3": 1}, "dimensions_of_bonding": 0, "is_polar": false, "nearest_neighbours_Å": {"C–H": 1.09, "C–O": 1.21, "C–N": 1.39, "C–I": 2.21}, "neighbours": {"C1": "1 H at 1.09 Å, 2 C at 1.52 and 1.53 Å (C–C–C 115°) and 1 I at 2.21 Å", "C2, C3 and C4": "2 H at 1.09 to 1.10 Å (106 to 107° apart) and 2 C at 1.52 to 1.54 Å (C–C–C 113 to 118°)", "C5": "2 O at 1.21 and 1.34 Å and 1 N at 1.40 Å", "C6": "1 H at 1.09 Å, 1 N at 1.48 Å and 2 C at 1.52 and 1.53 Å", "C7": "2 H at 1.09 Å (110° apart), 1 O at 1.45 Å and 1 C at 1.53 Å (O–C–C 105°)", "C8": "1 O at 1.22 Å, 1 N at 1.39 Å and 1 C at 1.51 Å", "C9": "1 H at 1.09 Å and 3 C (1 at 1.51, 1 at 1.53 and 1 at 1.54 Å)", "C10": "3 H at 1.09 Å and 1 C at 1.53 Å", "H1, H2, H3, H4, H5, H6, H7, H8, H9, H10, H11, H12, H13 and H14": "1 C at 1.09 to 1.10 Å", "O1 and O3": "1 C at 1.21 to 1.22 Å", "O2": "2 C at 1.34 and 1.45 Å (111° apart)", "N": "3 C (1 at 1.39, 1 at 1.40 and 1 at 1.48 Å)", "I": "1 C at 2.21 Å"}, "lowest_mixture_of_other_formulas": [{"formula": "H2O", "space_group": "R-3", "share_of_atoms": 0.31, "formation_energy_eV_per_atom": -1.067, "structure_is_from": "the Materials Project"}, {"formula": "C", "share_of_atoms": 0.31}, {"formula": "NH4I", "space_group": "P4/nmm", "share_of_atoms": 0.207, "formation_energy_eV_per_atom": -0.499, "structure_is_from": "the Materials Project"}, {"formula": "CH4", "space_group": "I-43m", "share_of_atoms": 0.172, "formation_energy_eV_per_atom": -0.258, "structure_is_from": "the Materials Project"}], "energy_above_that_mixture_meV_per_atom": 190}, "measured": ["Measured at an unlisted temperature: a = 6.840 Å, b = 7.013 Å, c = 13.178 Å, α = 79.04°, β = 89.21° and γ = 73.58° (Journal of the American Chemical Society, 2010; COD 4101904). The relaxed volume is 7.1% smaller. In the measured cell, the relaxed fractional coordinates put the farthest atom 0.50 Å from its measured place. One C atom's nearest O in the measured crystal lies at 1.19 Å, and in the relaxed one those two lie 1.22 Å apart. Either the calculation or the measurement may be at fault, since published coordinates are often much less sure than the cell."], "notes_on_the_results": {"notes": ["DFT reaches this structure both by itself and after a learned potential has taken the relaxation's first steps. No distortion of lower symmetry was looked for, except any that an order of spins or orbitals brings, so the crystal may be unstable against one.", "Its volume ends 7% smaller and its cell's a ends 8% shorter than in the measured structure from which it began. The calculation leaves out thermal and zero-point expansion.", "The strongest bonds, judged by their lengths, form separate C₁₀H₁₄O₃NI groups, and the shortest contact between those is H–H at 2.22 Å. Between atoms other than H it is C–O at 2.94 Å.", "No moments survive from a start with parallel spins.", "The band gap is indirect, from the zone-boundary point k = (0.5, 0.5, 0.5) to a point near k = (−0.31, 0.16, 0.43). The least direct gap lies at a point near k = (−0.26, 0.25, 0.48). Here k is in the reciprocal axes of the conventional cell."]}, "run_times": {"relaxation_and_ground_state": ["The learned potential PET-MAD, first guess at the structure, which DFT may not use (58 atoms): 64 s on 4 vCPUs (Intel Xeon).", "r²SCAN+rVV10 single point, 3 runs (58 atoms, 18 k-points): from 5 s to 28 s (spin-polarised) on 16 vCPUs, summing to 51 s.", "r²SCAN+rVV10 relaxation, 5 runs (58 atoms): from 5 s (18 k-points, 2 steps) to 43 s (18 k-points, 14 steps) on 16 vCPUs, summing to 2.1 min.", "r²SCAN+rVV10 single point with band energies, 3 runs (58 atoms, 18 k-points): from 15 s (bands at 15 k-points) to 28 s (bands at 61 k-points) on 16 vCPUs, summing to 59 s.", "r²SCAN+rVV10+SOC single point with band energies, 2 runs (58 atoms, 18 k-points): 16 s (with a search for the band edges over many further k-points) and 29 s (bands at 14 k-points) on 16 vCPUs.", "Together these used 79 vCPU-minutes."]}}